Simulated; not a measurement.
{"formula": "K3MgNp2O9", "space_group": "P-3m1", "property": "band gap", "method": {"name": "HSE06, without phonons or spin–orbit coupling", "program": "dft", "known_error": "We have no test on such magnets, and in our tests on four magnetic dioxides of actinides HSE06 missed the measured gap by 0.3 eV on average."}, "notes": ["HSE06 with spin–orbit coupling isn't set up here for magnets.", "Spin–orbit coupling, which is left out, splits a partly filled f shell, and may change this gap markedly.", "The remaining notes are on the crystal's structure and ground state.", "A partly filled 5f shell has several states in r²SCAN, and a calculation can end in one that is up to 0.1 eV per atom above the lowest, with another gap and another ranking of the magnetic orders.", "The ground state's moments on neptunium are the spins alone, without the orbital moments that spin–orbit coupling brings. The real moments on neptunium, and their order, may be quite different, or they may vanish.", "r²SCAN can give a metal moments that are too large, or that the real one lacks, and can choose the wrong order."], "caution": "Some of these results are doubtful; see the notes after them.", "values": {"band_gap_eV": 2.17, "gap_type": "indirect", "valence_top_at": "K", "conduction_bottom_at": "A", "least_direct_gap_eV": 2.2, "least_direct_gap_at": "A", "band_gap_with_spin_orbit_eV": null, "sizes_of_the_largest_moments_within_atomic_spheres_μB": {"Np": 0.98}}, "structure": {"cell": {"a": 5.859, "c": 7.197}, "sites": [["K", "1a", 0, 0, 0], ["K", "2d", "1/3", "2/3", 0.3417], ["Mg", "1b", 0, 0, 0.5], ["Np", "2d", "1/3", "2/3", 0.8232], ["O", "3e", 0.5, 0, 0], ["O", "6i", 0.1718, 0.8282, 0.6714]], "relaxed_in": "r²SCAN", "starting_structure": "a calculated one from the Alexandria database"}, "ground_state": {"method": "r²SCAN", "program": "dft", "energy_above_hull_meV_per_atom": 58, "band_gap_eV": 0.0, "magnetic_order": "antiferromagnetic"}, "notes_on_the_results": {"notes": ["HSE06's run for the gap ends with other moments than the ground state's: the net moment per formula unit goes from 0.00 to 1.00 μB.", "The structure was relaxed as a metal's, since r²SCAN leaves it no gap.", "The remaining notes are on the crystal's structure and ground state.", "The ground state's Fermi level lies less than 0.1 eV above a gap of about 0.5 eV, with 1 electron between them for every 15 atoms, and less than 0.1 eV below a gap of about 1.4 eV, with 1 hole between them for every 15 atoms. r²SCAN puts the filled 5f levels of neptunium too high and the empty ones too low, which can close a gap. Such salts are usually insulators, so the real crystal may well have a gap."]}, "run_times": {"this_property": ["HSE06 single point with band energies, 3 runs (15 atoms, 100 k-points, bands at 4 k-points, spin-polarised): 2.4 to 15 min each on 16 vCPUs, summing to 29 min.", "PBEsol+U single point, 2 runs (15 atoms, 18 k-points, spin-polarised): 9 to 15 s each on 4 vCPUs.", "PBEsol+U search for the lowest filling of the orbitals (15 atoms, 18 k-points, spin-polarised, light settings): 13 s on 4 vCPUs (Intel Xeon).", "Together these used 7.7 vCPU-hours."]}}